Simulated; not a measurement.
{"material": "amorphous SiO₂/largely crystalline HfO₂ with an oxide layer of 75% Ge and 25% B", "family": "dipole layers between amorphous silica and largely crystalline hafnia", "design": {"dopant": "Ge", "codopant": "B", "share": 25}, "added_cations_1e14_per_cm2": {"B": 1.81, "Ge": 5.44}, "method": "Learned potentials made this structure. NEP89 quenched the two films, and PET-MAD relaxed them, and then, with every mass set to 25 u, melted the middle of the stack at 5000 K, held it at 3200 K for 4.5 ps, cooled it to 1400 K in 9 ps and then to 100 K, and relaxed it. r²SCAN at 500 eV (PAW, Γ point, dipole correction) then relaxed it for up to 12 steps, towards 0.12 eV/Å. Atoms tagged 0 stayed where the potentials put them, and those tagged 2 moved as one body. The undoped stacks' and crystalline oxides' values were calculated beforehand in the DFT code, with the same PAW files. A threshold shift is the vacuum step of a blank, which is the same stack with a layer of HfO₂, less this stack's.", "check_against_measurements": "This method missed its check: for six elements, differences between mean shifts were 0.32 V off, where 0.25 was allowed and predicting no change gives 0.44. That supports a large change's direction, and not its size. The other quantities are unchecked. No measured shift was compared for B. No measured shift was compared for Ge.", "limits": "There is no silicon channel, gate metal or fixed charge, and the layer was put at the interface by hand. The potentials have no explicit long-range electrostatics. PET-MAD's energies favour large dipoles more than r²SCAN's do, so it probably exaggerates differences between layers. The slab's free faces can set its gap. The melt's height is fixed by an assumed volume for each oxide, which the added thickness mostly repeats.", "note": "This is one small glass. Its step scatters from glass to glass by 0.6 to 1.2 V, depending on the layer, so only the mean of many is a prediction. A state's shares are as the DFT code divides it among the atoms, and another division would give other shares.", "zero_of_the_shifts": "The blank only adds HfO₂ to HfO₂, which should shift nothing, yet its vacuum step lies 0.26 ± 0.05 V from that of the stack with no layer, for an unknown cause. So the zero of these shifts is unsure by about that much, and those from the blank were mostly more negative than the measured ones. This layer's mean shift is negative from the blank and positive from the stack with no layer, so the calculation doesn't show which way it moves a threshold.", "threshold_shift_of_all_cells_V": {"mean": -0.161, "standard_error": 0.087, "cells": 124, "mean_from_the_stack_with_no_layer": 0.099}, "r2SCAN": {"vacuum_step_hafnia_less_silica_eV": -0.957, "slab_gap_eV": 3.626, "highest_filled_state_shares": {"O": 0.96, "Si": 0.0, "Hf": 0.04, "B": 0.0, "Ge": 0.0}, "lowest_empty_state_shares": {"O": 0.54, "Si": 0.01, "Hf": 0.23, "B": 0.02, "Ge": 0.2}, "threshold_shift_V": -0.967, "largest_force_left_eV_per_angstrom": 0.079, "dopants": {"B": {"effective_coordination_number": 2.89, "oxygen_bond_angstrom": 1.368, "share_of_its_oxygens_on_Si": 0.5, "share_of_its_oxygens_on_Hf": 0.5}, "Ge": {"effective_coordination_number": 3.99, "oxygen_bond_angstrom": 1.763, "share_of_its_oxygens_on_Si": 0.19, "share_of_its_oxygens_on_Hf": 0.71}}, "Si_O_Si_bridges": 42, "oxygens_on_one_Si": 12, "O_O_bonds": 0}, "structure_from_the_learned_potentials": {"cell_angstrom": [10.5, 10.5, 29.0], "elements": "O O O O O Si O Si O O O O Si O Si O Si O Si O O O O Si O Si Si Si O Si O O O Si O Si Si O Si Si O O Si O O Si O Si O O O O O O O Si Si O O O O Si O O O O O O Si O O Si O O O O Hf O Hf Hf Hf Hf O O O O O O O Hf O O O O O O Hf O Hf Hf O O O O O O Hf O O O O Hf O Hf O O O Hf O Hf O O O O Hf O O O O O Hf Hf Hf O O Hf Hf O O Hf O Hf Hf Hf O O O O B O O Ge O Ge O O Ge O O O B Ge O O Ge O Ge", "tags": "11101000101010011001111111101001000111111101001000110011101000000100001011211122222121222121112122121111212211212121222222112212221211111211211211111111111111111111111", "positions_angstrom": [[4.502, 1.199, 10.711], [2.524, 7.647, 9.894], [5.755, 4.335, 12.016], [7.817, 4.798, 8.044], [0.144, 3.523, 12.025], [1.522, 1.25, 6.293], [5.402, 3.393, 7.787], [4.64, 0.647, 6.424], [2.828, 7.718, 15.182], [2.52, 8.545, 5.473], [4.269, 4.554, 9.825], [1.077, 5.396, 6.773], [4.681, 0.086, 9.5], [9.558, 6.74, 8.005], [8.636, 4.002, 6.887], [9.663, 0.893, 9.431], [2.239, 6.736, 11.189], [3.071, 0.876, 6.179], [10.462, 2.067, 8.646], [3.596, 6.033, 11.791], [1.518, 7.581, 12.372], [7.638, 7.124, 9.689], [7.092, 2.419, 18.915], [0.257, 4.306, 10.625], [9.743, 1.072, 12.003], [0.142, 8.427, 12.578], [8.072, 2.588, 17.597], [1.106, 8.886, 6.19], [5.411, 9.358, 14.793], [4.436, 5.568, 5.792], [0.708, 10.421, 5.73], [0.692, 3.113, 9.641], [4.964, 9.688, 5.79], [10.241, 6.297, 6.585], [1.336, 2.779, 5.687], [6.718, 4.097, 13.287], [4.266, 4.588, 11.432], [8.074, 9.742, 10.619], [3.47, 1.71, 11.898], [9.494, 10.496, 10.796], [1.325, 5.496, 10.694], [9.366, 5.012, 10.142], [2.011, 4.146, 6.32], [10.478, 9.241, 11.165], [1.316, 8.785, 7.817], [4.153, 4.334, 8.271], [1.876, 1.32, 11.799], [5.995, 3.208, 6.262], [0.04, 7.7, 5.807], [4.352, 5.691, 7.412], [9.454, 7.313, 12.846], [7.168, 2.56, 13.662], [7.597, 3.036, 6.156], [9.241, 5.176, 5.918], [3.118, 10.125, 9.429], [0.516, 1.986, 12.478], [7.028, 8.5, 10.436], [9.753, 3.099, 7.628], [6.585, 8.063, 11.972], [5.626, 4.54, 5.397], [3.855, 8.33, 7.712], [4.02, 8.399, 6.082], [4.667, 7.1, 5.346], [5.421, 1.825, 5.658], [1.115, 1.322, 7.838], [5.717, 9.332, 9.812], [2.792, 3.655, 7.673], [5.012, 0.698, 8.008], [2.661, 8.774, 8.734], [3.067, 4.83, 5.278], [3.384, 3.335, 11.93], [8.626, 5.834, 8.973], [3.964, 9.167, 12.689], [5.79, 5.578, 19.973], [2.272, 1.96, 23.721], [2.198, 6.958, 17.711], [4.054, 10.348, 19.347], [3.067, 4.901, 14.692], [7.522, 8.358, 23.294], [2.27, 5.772, 22.199], [0.522, 8.359, 23.297], [0.522, 3.108, 23.296], [7.522, 6.885, 21.906], [7.465, 2.834, 16.057], [0.521, 9.61, 21.712], [0.573, 0.014, 16.865], [0.522, 1.636, 21.906], [5.773, 7.213, 23.72], [0.522, 4.36, 21.714], [3.798, 6.384, 18.689], [9.27, 9.652, 23.667], [0.633, 8.823, 18.801], [4.078, 1.909, 18.86], [7.425, 6.718, 17.545], [9.271, 1.96, 23.72], [8.031, 8.798, 16.149], [4.022, 8.358, 23.297], [7.521, 1.635, 21.906], [6.081, 8.732, 17.079], [5.771, 5.772, 22.198], [9.36, 0.491, 20.072], [3.581, 9.39, 17.69], [3.495, 4.336, 18.795], [8.87, 1.193, 17.69], [2.271, 7.211, 23.722], [1.194, 2.316, 18.793], [5.77, 0.522, 22.196], [9.271, 7.211, 23.722], [5.296, 7.879, 18.878], [0.311, 3.995, 16.734], [4.019, 4.358, 21.715], [0.479, 0.444, 18.908], [7.521, 9.609, 21.71], [1.953, 8.802, 16.603], [4.02, 9.608, 21.713], [5.783, 0.47, 20.17], [2.269, 9.653, 23.67], [2.271, 0.523, 22.197], [0.522, 6.886, 21.907], [9.272, 0.523, 22.195], [5.771, 1.962, 23.721], [5.771, 4.404, 23.672], [5.773, 4.118, 17.738], [4.901, 6.401, 16.579], [7.521, 3.107, 23.297], [4.022, 1.636, 21.907], [0.272, 5.16, 14.263], [4.021, 6.884, 21.91], [7.519, 4.359, 21.713], [2.268, 4.402, 23.673], [7.318, 7.068, 19.637], [9.272, 5.772, 22.197], [7.534, 0.292, 19.252], [2.338, 6.36, 20.104], [8.346, 0.931, 14.91], [1.482, 3.754, 15.102], [5.351, 3.526, 19.507], [9.271, 4.401, 23.67], [7.71, 8.836, 18.853], [6.635, 5.098, 16.361], [5.772, 9.653, 23.67], [9.661, 10.075, 15.494], [0.611, 6.992, 19.307], [4.021, 3.107, 23.298], [6.108, 0.008, 17.674], [10.43, 8.125, 16.093], [0.783, 2.174, 14.066], [2.594, 10.266, 15.282], [7.65, 2.067, 14.839], [2.715, 2.828, 16.429], [8.398, 6.081, 15.341], [2.697, 2.83, 18.125], [5.186, 6.749, 13.921], [8.978, 7.259, 16.572], [0.006, 9.486, 13.809], [4.063, 1.268, 13.361], [3.841, 10.215, 14.15], [9.199, 6.485, 20.019], [2.241, 0.209, 19.977], [10.046, 6.075, 17.618], [9.892, 4.692, 17.356], [5.392, 8.297, 13.202], [8.082, 4.902, 12.948], [5.982, 4.558, 14.648], [9.305, 5.829, 13.747], [8.677, 4.13, 17.764], [3.864, 6.362, 15.04]]}, "structure_after_r2SCAN": {"cell_angstrom": [10.5, 10.5, 29.0], "elements": "O O O O O Si O Si O O O O Si O Si O Si O Si O O O O Si O Si Si Si O Si O O O Si O Si Si O Si Si O O Si O O Si O Si O O O O O O O Si Si O O O O Si O O O O O O Si O O Si O O O O Hf O Hf Hf Hf Hf O O O O O O O Hf O O O O O O Hf O Hf Hf O O O O O O Hf O O O O Hf O Hf O O O Hf O Hf O O O O Hf O O O O O Hf Hf Hf O O Hf Hf O O Hf O Hf Hf Hf O O O O B O O Ge O Ge O O Ge O O O B Ge O O Ge O Ge", "tags": "11101000101010011001111111101001000111111101001000110011101000000100001011211122222121222121112122121111212211212121222222112212221211111211211211111111111111111111111", "positions_angstrom": [[4.56, 1.198, 10.689], [2.561, 7.608, 9.852], [5.878, 4.372, 11.782], [7.817, 4.798, 8.044], [0.195, 3.493, 11.996], [1.522, 1.25, 6.293], [5.402, 3.393, 7.787], [4.64, 0.647, 6.424], [2.901, 7.643, 14.956], [2.52, 8.545, 5.473], [4.193, 4.546, 9.812], [1.077, 5.396, 6.773], [4.701, 0.074, 9.489], [9.558, 6.74, 8.005], [8.636, 4.002, 6.887], [9.65, 0.891, 9.39], [2.295, 6.719, 11.159], [3.071, 0.876, 6.179], [10.462, 2.067, 8.646], [3.655, 6.033, 11.771], [1.61, 7.598, 12.324], [7.643, 7.105, 9.65], [7.283, 2.281, 18.583], [0.29, 4.298, 10.604], [9.812, 1.043, 11.934], [0.226, 8.428, 12.504], [8.124, 2.456, 17.18], [1.106, 8.886, 6.19], [5.482, 9.286, 14.694], [4.436, 5.568, 5.792], [0.708, 10.421, 5.73], [0.718, 3.106, 9.619], [4.964, 9.688, 5.79], [10.241, 6.297, 6.585], [1.336, 2.779, 5.687], [6.852, 4.048, 13.026], [4.324, 4.592, 11.403], [8.124, 9.716, 10.554], [3.546, 1.708, 11.883], [9.537, 10.47, 10.739], [1.366, 5.475, 10.702], [9.407, 5.012, 10.117], [2.011, 4.146, 6.32], [10.547, 9.23, 11.08], [1.316, 8.785, 7.817], [4.153, 4.334, 8.271], [1.954, 1.336, 11.747], [5.995, 3.208, 6.262], [0.04, 7.7, 5.807], [4.352, 5.691, 7.412], [9.564, 7.277, 12.708], [7.246, 2.475, 13.28], [7.597, 3.036, 6.156], [9.241, 5.176, 5.918], [3.135, 10.113, 9.445], [0.574, 1.95, 12.423], [7.064, 8.495, 10.377], [9.753, 3.099, 7.628], [6.674, 8.057, 11.912], [5.626, 4.54, 5.397], [3.855, 8.33, 7.712], [4.02, 8.399, 6.082], [4.667, 7.1, 5.346], [5.421, 1.825, 5.658], [1.115, 1.322, 7.838], [5.746, 9.324, 9.777], [2.792, 3.655, 7.673], [5.012, 0.698, 8.008], [2.661, 8.774, 8.734], [3.067, 4.83, 5.278], [3.502, 3.332, 11.977], [8.626, 5.834, 8.973], [4.043, 9.163, 12.592], [6.069, 5.428, 19.681], [2.562, 1.757, 23.434], [2.338, 6.69, 17.432], [4.421, 10.132, 19.028], [3.183, 4.828, 14.532], [7.811, 8.155, 23.007], [2.56, 5.568, 21.912], [0.811, 8.156, 23.01], [0.811, 2.904, 23.009], [7.811, 6.682, 21.619], [7.527, 2.702, 15.659], [0.81, 9.406, 21.425], [0.709, -0.088, 16.79], [0.812, 1.433, 21.619], [6.062, 7.01, 23.433], [0.812, 4.156, 21.426], [4.012, 6.302, 18.447], [9.559, 9.449, 23.38], [0.972, 8.626, 18.569], [4.335, 1.761, 18.587], [7.521, 6.631, 17.307], [9.56, 1.757, 23.433], [8.085, 8.724, 15.89], [4.312, 8.155, 23.01], [7.81, 1.432, 21.619], [6.147, 8.539, 16.792], [6.06, 5.568, 21.911], [9.591, 0.396, 19.751], [3.801, 9.008, 17.469], [3.728, 4.225, 18.565], [8.864, 1.015, 17.186], [2.56, 7.008, 23.435], [1.473, 2.136, 18.616], [6.06, 0.319, 21.908], [9.561, 7.008, 23.434], [5.548, 7.807, 18.747], [0.495, 3.852, 16.639], [4.309, 4.154, 21.428], [0.83, 0.249, 18.807], [7.81, 9.405, 21.423], [2.05, 8.649, 16.449], [4.309, 9.404, 21.426], [6.093, 0.307, 19.9], [2.558, 9.45, 23.383], [2.56, 0.319, 21.91], [0.811, 6.683, 21.62], [9.561, 0.32, 21.908], [6.061, 1.759, 23.434], [6.06, 4.2, 23.385], [5.93, 3.959, 17.425], [5.037, 6.353, 16.385], [7.811, 2.904, 23.01], [4.311, 1.432, 21.62], [0.372, 5.108, 14.182], [4.31, 6.681, 21.623], [7.808, 4.155, 21.426], [2.558, 4.199, 23.386], [7.564, 6.993, 19.415], [9.561, 5.569, 21.91], [7.789, 0.152, 18.898], [2.584, 6.236, 19.846], [8.388, 0.787, 14.515], [1.611, 3.674, 14.984], [5.571, 3.397, 19.228], [9.56, 4.198, 23.382], [8.054, 8.708, 18.579], [6.777, 4.992, 16.092], [6.061, 9.45, 23.382], [9.713, 10.09, 15.423], [0.849, 6.783, 19.011], [4.311, 2.904, 23.01], [6.153, -0.204, 17.49], [10.493, 8.103, 15.968], [0.813, 2.093, 14.016], [2.698, 10.202, 15.24], [7.718, 1.935, 14.444], [2.899, 2.732, 16.218], [8.473, 6.051, 15.095], [2.94, 2.699, 17.915], [5.298, 6.71, 13.792], [9.048, 7.202, 16.356], [0.108, 9.468, 13.739], [4.128, 1.242, 13.337], [3.916, 10.172, 14.08], [9.44, 6.31, 19.737], [2.614, 0.001, 19.723], [10.134, 5.957, 17.31], [9.995, 4.589, 17.069], [5.456, 8.268, 13.101], [8.239, 4.831, 12.741], [6.102, 4.481, 14.379], [9.434, 5.771, 13.571], [8.736, 4.015, 17.309], [3.953, 6.3, 14.866]]}, "run_times": ["melt and quench of 2 cells with the learned potential PET-MAD, 64 runs (167 atoms): 2,628 to 5,734 s each on 4 vCPUs (AMD EPYC, Intel Xeon).", "r²SCAN relaxation, 127 runs (167 atoms): 89 to 947 s each on 16 vCPUs (AMD EPYC, Intel Xeon).", "HSE06 single point, 4 runs (167 atoms): 550 to 1,149 s each on 16 vCPUs (AMD EPYC, Intel Xeon)."]}